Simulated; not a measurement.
{"formula": "Nb4NiGe", "space_group": "P4/mcc", "property": "electric field gradients and quadrupole couplings", "method": {"name": "r²SCAN", "program": "our DFT code", "known_error": "In our tests on 74 crystals, 83 quadrupole couplings of various elements lay typically 10% from the measured ones, and within 25% four times in five, though small ones can be far off."}, "notes": ["The gradients are for atoms at rest. Vzz is the tensor's principal value of largest size. A coupling is the size of eQVzz/h, for the isotope's tabulated quadrupole moment Q (Stone, IAEA, INDC(NDS)-0833, 2021).", "The gradient at Ni is less sure than the known error says. In our repeats of gradients over 0.3 × 10²¹ V/m² that passed our other checks, our DFT code's and VASP's sizes differed by over a quarter at 17 of 48 sites of Ni and 12 of 44 of Ir, against 4% of all others."], "caution": "Some of these results are doubtful; see the notes after them.", "values": {"sites": {"Nb": {"Vzz_1e21_V_per_m2": 3.61, "asymmetry": 0.06, "Vzz_axis": "at right angles to c", "isotope": "93Nb", "quadrupole_coupling_size_MHz": 27.9, "highest_NQR_line_MHz": 4.65}, "Ni": {"Vzz_1e21_V_per_m2": 5.43, "asymmetry": 0.0, "isotope": "61Ni", "quadrupole_coupling_size_MHz": 21.3, "highest_NQR_line_MHz": 10.6}, "Ge": {"Vzz_1e21_V_per_m2": 11.2, "asymmetry": 0.0, "isotope": "73Ge", "quadrupole_coupling_size_MHz": 53.0, "highest_NQR_line_MHz": 8.84}}}, "structure": {"cell": {"a": 6.256, "c": 5.007}, "sites": [["Nb", "8m", 0.1486, 0.3339, 0], ["Ni", "2a", 0, 0, 0.25], ["Ge", "2c", 0.5, 0.5, 0.25]], "relaxed_in": "r²SCAN", "starting_structure": "a calculated one, made by putting other elements into a structure from the Materials Project or the Crystallography Open Database and relaxing it with the learned potential PET-OMat"}, "ground_state": {"method": "r²SCAN", "program": "our DFT code", "energy_above_hull_meV_per_atom": 38, "magnetic_order": "none"}, "notes_on_the_results": {"notes": ["Among the atoms of Nb, Vzz lies along 4 different directions.", "By Löwdin's projections, Nb's d orbitals hold 4.32 electrons, and dxy + dx²−y² − (dxz + dyz)/2 − dz² is −0.02, with z along the axis of Vzz. These counts move charge from anions to cations, so they compare only between sites with like neighbours, and to about 0.03 electron. A positive imbalance makes Vzz more positive, but uneven p orbitals, which aren't counted, often outweigh it.", "At Ni and Ge, a coarser mesh of k-points may change the gradient by up to a quarter, or by 0.04 × 10²¹ V/m² where it is small."]}, "run_times": {"this_property": ["Our DFT code, r²SCAN single point with electric field gradients (12 atoms, 900 k-points): 11 s on 16 vCPUs (AMD EPYC).", "Our DFT code, r²SCAN single point with electric field gradients (12 atoms, 432 k-points): 25 s on 4 vCPUs (AMD EPYC).", "Our DFT code, r²SCAN single point (12 atoms, 432 k-points): 35 s on 4 vCPUs (AMD EPYC).", "Together these used 6.9 vCPU-minutes."]}}